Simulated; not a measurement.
{"formula": "MoRh3Zn2", "space_group": "P4/mmm", "property": "plasma frequency and Fermi velocity", "method": {"name": "r²SCAN", "program": "The DFT code and BoltzTraP2 26.3.1", "known_error": "In our tests on 28 metals, its plasma frequencies missed the measured ones by 13% in the median and were mostly too high, most of all in the magnets Fe and FeSn, at 1.7 and 2.6 times the measured."}, "notes": ["BoltzTraP2 interpolated the bands from 598 irreducible k-points. The sums over the Fermi surface are at 300 K, without spin–orbit coupling. The plasma frequency is Drude's, unscreened. All electrons are taken to have one mean free path λ, which isn't calculated. Correlations that make electrons heavier are left out."], "structure": {"cell": {"a": 2.851, "c": 10.125}, "sites": [["Mo", "1a", 0, 0, 0], ["Rh", "1d", 0.5, 0.5, 0.5], ["Rh", "2h", 0.5, 0.5, 0.1767], ["Zn", "2g", 0, 0, 0.3422]], "relaxed_in": "r²SCAN", "starting_structure": "a calculated one from the Alexandria database"}, "values": {"plasma_frequency_eV": 5.94, "rms_fermi_velocity_1e5_m_per_s": 5.53, "resistivity_times_mean_free_path_1e-16_ohm_m2": 8.39, "lowest_plasma_frequency_eV": 4.62, "highest_plasma_frequency_eV": 6.5, "resistivity_times_mean_free_path_along_best_axis_1e-16_ohm_m2": 6.97, "resistivity_times_mean_free_path_along_worst_axis_1e-16_ohm_m2": 14.1}, "ground_state": {"method": "r²SCAN", "program": "dft", "energy_above_hull_meV_per_atom": 25, "magnetic_order": "none"}, "notes_on_the_results": {"notes": ["The plasma frequency is 6.50 eV in the ab plane and 4.62 along c, with a root mean square of 5.94. On their own k-mesh, these sums have 0.61 states per eV and atom at the Fermi level.", "The resistivity times λ is 6.97 × 10⁻¹⁶ Ω m² in the ab plane and 14.1 along c, with a harmonic mean of 8.39."]}, "run_times": {"this_property": ["r²SCAN single point with band energies, 4 runs (6 atoms, 512 k-points): from 11 s (bands at 98 k-points) to 18 s (bands at 243 k-points) on 4 vCPUs (AMD EPYC), summing to 58 s.", "r²SCAN single point with band energies (6 atoms, 512 k-points, bands at 598 k-points): 10 s on 16 vCPUs (AMD EPYC).", "BoltzTraP2, band interpolation and Boltzmann transport, 3 runs (6 atoms): from 8 s (8 bands, 98 irreducible k-points) to 12 s (9 bands, 598 irreducible k-points) on 4 vCPUs (AMD EPYC), summing to 29 s.", "Together these used 8.5 vCPU-minutes."]}}